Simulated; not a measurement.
{"formula": "GdInO3", "space_group": "P6_3cm", "property": "band gap", "method": {"name": "HSE06, without phonons or spin–orbit coupling", "program": "dft", "known_error": "In our tests on 31 oxides and halides of Zn, Cd, Ga, In, Ge, Sn or Sb, HSE06's gap was nearly always narrower than the measured one, by 0.55 eV on average."}, "notes": ["The least direct gap is taken within one spin.", "HSE06 with spin–orbit coupling isn't set up here for magnets.", "Spin–orbit coupling, which is left out, may change this gap.", "The remaining notes are on the crystal's structure and ground state.", "r²SCAN can choose the wrong magnetic order, or give one to a crystal that really has none."], "caution": "The crystal's structure or ground state is in some doubt; see the notes after the results.", "values": {"band_gap_eV": 3.44, "gap_type": "indirect", "valence_top_at": "M", "conduction_bottom_at": "Γ", "least_direct_gap_eV": 3.67, "least_direct_gap_at": "Γ", "band_gap_with_spin_orbit_eV": null}, "structure": {"cell": {"a": 6.358, "c": 12.344}, "sites": [["Gd", "2a", 0, 0, 0], ["Gd", "4b", "1/3", "2/3", 0.0364], ["In", "6c", 0.3336, 0, 0.2709], ["O", "2a", 0, 0, 0.3], ["O", "4b", "1/3", "2/3", 0.2453], ["O", "6c", 0.3065, 0, 0.1011], ["O", "6c", 0.3609, 0, 0.4392]], "relaxed_in": "r²SCAN", "starting_structure": "a measured one from the Crystallography Open Database"}, "ground_state": {"method": "r²SCAN", "program": "dft", "energy_above_hull_meV_per_atom": 0, "band_gap_eV": 2.41, "magnetic_order": "ferrimagnetic", "kind_of_order_is_decided_in_this_method": false}, "notes_on_the_results": {"notes": ["Both edges belong to the majority spin.", "The remaining notes are on the crystal's structure and ground state.", "Learned potentials relaxed some other structures of this formula and put them higher, and DFT didn't calculate them, so one may still be lower.", "The magnetic order is undecided, since the lowest states are too close to rank with confidence.", "The gap depends on the order: in r²SCAN and on the same k-points, another state, with opposed spins and no net moment, has a gap that is 0.11 eV wider."]}, "run_times": {"this_property": ["HSE06 single point (30 atoms, 32 k-points, spin-polarised): 5.1 min on 16 vCPUs (Intel Xeon)."]}}